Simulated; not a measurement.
{"formula": "Ba8PtN2", "space_group": "C2/c", "property": "electric field gradients and quadrupole couplings", "method": {"name": "r²SCAN+rVV10", "program": "dft", "known_error": "In our tests on 74 crystals, none a known magnet or with a U, 83 quadrupole couplings lay typically 10% from the measured ones, but small ones can be far off, and in four salts with nearly degenerate d orbitals Fe's Mössbauer splittings were mostly 1.6 to 3 times too large."}, "notes": ["The gradients are for atoms at rest. Vzz is the tensor's principal value of largest size. A coupling is the size of eQVzz/h, for the isotope's tabulated quadrupole moment Q (Stone, IAEA, INDC(NDS)-0833, 2021). A site's number counts its element's sites in the structure's order.", "Spin–orbit coupling is left out, which can move the gradients at and beside Pt. In our tests it moved some heavy elements' by next to nothing, and Bi's in Bi₂Se₃ by over half.", "The gradients are those of the magnetic state, whose order, uneven filling of the orbitals or slight distortion can give a site a gradient or an asymmetry that the structure's symmetry forbids. Where it makes a site's atoms differ, the largest is given. An NQR line leaves out the hyperfine field of that order, which would split it.", "The remaining notes are on the crystal's structure and ground state.", "r²SCAN+rVV10 can give a metal moments that are too large, or that the real one lacks, and can choose the wrong order."], "caution": "The crystal's structure or ground state is in some doubt; see the notes after the results.", "structure": {"cell": {"a": 20.216, "b": 9.997, "c": 14.116, "beta": 130.24}, "sites": [["Ba", "8f", 0.0713, 0.2195, 0.1797], ["Ba", "8f", 0.0992, 0.2351, 0.7208], ["Ba", "8f", 0.1566, 0.0547, 0.5249], ["Ba", "8f", 0.1343, 0.4602, 0.5188], ["Pt", "4e", 0, 0.9918, 0.25], ["N", "8f", 0.077, 0.2487, 0.5249]], "relaxed_in": "r²SCAN+rVV10", "starting_structure": "a calculated one from the Alexandria database"}, "values": {"sites": {"Ba1": {"Vzz_1e21_V_per_m2": -17.1, "asymmetry": 0.37, "isotope": "137Ba", "quadrupole_coupling_size_MHz": 97.6, "highest_NQR_line_MHz": 49.9}, "Ba2": {"Vzz_1e21_V_per_m2": -16.1, "asymmetry": 0.31, "isotope": "137Ba", "quadrupole_coupling_size_MHz": 91.8, "highest_NQR_line_MHz": 46.6}, "Ba3": {"Vzz_1e21_V_per_m2": -13.8, "asymmetry": 0.5, "isotope": "137Ba", "quadrupole_coupling_size_MHz": 78.9, "highest_NQR_line_MHz": 41.1}, "Ba4": {"Vzz_1e21_V_per_m2": -17.7, "asymmetry": 0.35, "isotope": "137Ba", "quadrupole_coupling_size_MHz": 101, "highest_NQR_line_MHz": 51.5}, "Pt": {"Vzz_1e21_V_per_m2": null}, "N": {"Vzz_1e21_V_per_m2": 0.99, "asymmetry": 0.7, "Vzz_axis": "at 82° to its shortest bond (to Ba)", "isotope": "14N", "quadrupole_coupling_size_MHz": 0.488, "highest_NQR_line_MHz": 0.452}}}, "ground_state": {"method": "r²SCAN+rVV10", "program": "dft", "energy_above_hull_meV_per_atom": 71, "magnetic_order": "ferromagnetic", "kind_of_order_is_decided_in_this_method": false}, "notes_on_the_results": {"notes": ["In 10²¹ V/m², Vzz comes out as −7.17 (asymmetry 0.67) at Pt. That isn't given as a value, since it's what is left of large parts that cancel, on which our codes have disagreed.", "By Löwdin's projections, N's p orbital along the axis of Vzz holds 1.36 electrons, and the two across it 1.38 each on average. These counts move charge from anions to cations, so they compare only between sites with like neighbours, and to about 0.03 electron. In our tests an imbalance of under 0.2 electron followed the gradient poorly.", "At Ba1, Ba2, Ba3 and Ba4, a coarser mesh of k-points may change the gradient by up to a quarter, or by 0.04 × 10²¹ V/m² where it is small.", "The remaining notes are on the crystal's structure and ground state.", "The magnetic order is undecided, since a rougher run with opposed spins, which are slight within the atomic spheres, ended near or below parallel spins and wasn't followed up."]}, "run_times": {"this_property": ["r²SCAN+rVV10 single point with electric field gradients, with its SCF unconverged, 4 runs (22 atoms, spin-polarised): from 26 min (96 k-points) to 69 min (200 k-points) on 16 vCPUs (Intel Xeon), summing to 2.6 h.", "r²SCAN+rVV10 single point with electric field gradients, 2 runs (22 atoms, spin-polarised): 17 min (96 k-points) and 34 min (200 k-points) on 32 vCPUs (Intel Xeon).", "r²SCAN+rVV10 single point, with its SCF unconverged (22 atoms, 96 k-points, spin-polarised): 14 min on 16 vCPUs (Intel Xeon).", "r²SCAN+rVV10 single point (22 atoms, 96 k-points, spin-polarised): 11 min on 32 vCPUs (Intel Xeon).", "Together these used 78 vCPU-hours."]}}